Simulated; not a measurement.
{"formula": "Pd4Zn2InSn", "space_group": "P4/mmm", "property": "orbital make-up of the electronic states", "method": {"name": "r²SCAN, with Löwdin's projections of the states", "program": "our DFT code", "known_error": "In our tests on 61 crystals, our DFT code and VASP agreed within 0.05 eV on a centre and 1 point on a share nine times in ten, but another choice of orbitals often changes a share by 10 to 60% of itself, and typically moves a centre by 0.1 eV, or by 0.3 for an early metal's d and 0.7 for a metal's p."}, "notes": ["Our DFT code projects the states on free atoms' orbitals, made orthogonal by Löwdin's method, and our own script averages over energy, so counts and shares are approximate.", "A shell's centre is the mean energy of the middle 80% of its filled states, over all its element's atoms, and its marks are the means around their 10% and 90% points. Its count includes its share of the bonds, so a formally empty shell has one too.", "In our tests against measurement (in arXiv:1505.05245 and arXiv:2007.11150), r²SCAN put the d states of Zn and Cd 1.6 to 3.2 eV too high.", "Energies are from the Fermi level, and states are counted down to −12 eV, or −17 for Zn 3d, In 5s, In 5p, Sn 5s and Sn 5p. A shell may have gaps between its marks, so its centre is a mean and needn't be a level. Weight in a distant band can pull a mark far out, and the centre too.", "Densities of states are of both spins, and are converged to about 5%, except beside narrow peaks and in dips. Those at the Fermi level are averaged over about 0.1 eV, so beside a steep edge they take in its tail.", "The rest of the states lies in shells that aren't named, such as most elements' outer s, or in no orbital, as between the atoms. Most metals' empty p shells aren't projected on, so their neighbours' counts and shares take in part of that weight.", "These states are calculated without spin–orbit coupling, which would split In 5p and Sn 5p."], "structure": {"cell": {"a": 4.491, "c": 6.283}, "sites": [["Pd", "4i", 0, 0.5, 0.2469], ["Zn", "1a", 0, 0, 0], ["Zn", "1d", 0.5, 0.5, 0.5], ["In", "1b", 0, 0, 0.5], ["Sn", "1c", 0.5, 0.5, 0]], "relaxed_in": "r²SCAN", "starting_structure": "a calculated one from the Open Quantum Materials Database"}, "values": {"filled_shells": {"Pd 4d": {"electrons_per_atom": 9.5, "centre_eV": -3.42, "lower_mark_eV": -5.2, "upper_mark_eV": -2.0}, "Zn 3d": {"electrons_per_atom": 10.0, "centre_eV": -7.69, "lower_mark_eV": -7.8, "upper_mark_eV": -7.2}, "In 5s": {"electrons_per_atom": 1.2, "centre_eV": -6.76, "lower_mark_eV": -8.5, "upper_mark_eV": -2.1}, "In 5p": {"electrons_per_atom": 2.5, "centre_eV": -3.62, "lower_mark_eV": -7.0, "upper_mark_eV": -0.5}, "Sn 5s": {"electrons_per_atom": 1.4, "centre_eV": -8.52, "lower_mark_eV": -10.2, "upper_mark_eV": -2.7}, "Sn 5p": {"electrons_per_atom": 3.0, "centre_eV": -4.04, "lower_mark_eV": -7.1, "upper_mark_eV": -0.6}}, "states_at_the_fermi_level_per_eV_per_atom": 0.34, "mean_states_per_eV_per_atom_in_ranges_from_the_fermi_level": {"−1.5 to 0 eV": 0.37, "−0.3 to 0 eV": 0.34, "0 to 0.3 eV": 0.32, "0 to 1.5 eV": 0.27}, "shares_at_the_fermi_level_percent": {"Pd 4d": 34, "In 5p": 19, "Sn 5p": 18, "Sn 5s": 3, "In 5s": 3, "Zn 3d": 1, "the rest": 23}, "states_at_the_fermi_level_per_eV_per_atom_of_its_element": {"Pd 4d": 0.23, "Zn 3d": 0.007, "In 5s": 0.068, "In 5p": 0.5, "Sn 5s": 0.088, "Sn 5p": 0.49}}, "ground_state": {"method": "r²SCAN", "program": "our DFT code", "energy_above_hull_meV_per_atom": 47, "magnetic_order": "none"}, "notes_on_the_results": {"notes": ["Within 1.5 eV of the Fermi level the density of states, per eV and atom and averaged over about 0.1 eV, is highest (0.58) at −0.85 eV. It stays above half of that from −1.13 to +0.42 eV. Within 1.5 eV of the Fermi level it is lowest (0.16) at −1.45 eV."]}, "run_times": {"this_property": ["Our DFT code, r²SCAN single point with density of states (8 atoms, 384 k-points, 2,475-point k-mesh for the density of states): 16 s on 16 vCPUs (AMD EPYC)."]}}